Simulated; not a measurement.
{"formula": "Ca4Te3S", "space_group": "P2/c", "property": "orbital make-up of the electronic states", "method": {"name": "r²SCAN+rVV10, with Löwdin's projections of the states", "program": "our DFT code", "known_error": "In our tests on 61 crystals, our DFT code and VASP agreed within 0.05 eV on a centre and 1 point on a share nine times in ten, but another choice of orbitals often changes a share by 10 to 60% of itself, and typically moves a centre by 0.1 eV, or by 0.3 for an early metal's d and 0.7 for a metal's p."}, "notes": ["Our DFT code projects the states on free atoms' orbitals, made orthogonal by Löwdin's method, and our own script averages over energy, so counts and shares are approximate.", "A shell's centre is the mean energy of the middle 80% of its filled states, over all its element's atoms, and its marks are the means around their 10% and 90% points. Its count includes its share of the bonds, so a formally empty shell has one too.", "Energies are from the valence-band top, and states are counted down to −17 eV. A shell may have gaps between its marks, so its centre is a mean and needn't be a level. Weight in a distant band can pull a mark far out, and the centre too.", "The shares of the highest filled and the lowest empty state are means over any states that are degenerate with them. Those within 0.3 eV can differ, since a flatter band nearby can outweigh that state.", "The rest of the states lies in shells that aren't named, such as most elements' outer s, or in no orbital, as between the atoms. Most metals' empty p shells aren't projected on, so their neighbours' counts and shares take in part of that weight.", "The empty d shell of Ca is projected on for the shares, and not for the counts.", "The d shell of Ca is wide enough to take in part of the neighbours' states, so its weight in the filled states can be too high.", "These states are calculated without spin–orbit coupling, which would split Te 5p.", "The remaining notes are on the crystal's structure and ground state.", "The gap in r²SCAN+rVV10 is typically 20 to 30% too narrow, by our tests.", "With spin–orbit coupling a gap in r²SCAN+rVV10 is usually too narrow, so it needn't be nearer the real one than the gap without."], "structure": {"cell": {"a": 7.588, "b": 8.762, "c": 7.561, "beta": 109.51}, "sites": [["Ca", "4g", 0.2569, 0.1373, 0.0126], ["Ca", "4g", 0.2701, 0.3855, 0.4957], ["Te", "2e", 0, 0.1262, 0.25], ["Te", "2e", 0, 0.6234, 0.25], ["Te", "2f", 0.5, 0.8733, 0.25], ["S", "2f", 0.5, 0.3797, 0.25]], "relaxed_in": "r²SCAN+rVV10", "starting_structure": "a calculated one from the Alexandria database"}, "values": {"filled_shells": {"Te 5s": {"electrons_per_atom": 1.8, "centre_eV": -10.16, "lower_mark_eV": -10.5, "upper_mark_eV": -9.9}, "Te 5p": {"electrons_per_atom": 5.4, "centre_eV": -1.7, "lower_mark_eV": -3.0, "upper_mark_eV": -0.7}, "S 3p": {"electrons_per_atom": 5.4, "centre_eV": -2.37, "lower_mark_eV": -3.2, "upper_mark_eV": -1.6}}, "shares_within_0.3_eV_of_the_valence_band_top_percent": {"Te 5p": 85, "Ca 3d": 7, "S 3p": 6, "the rest": 1}, "shares_within_0.3_eV_of_the_conduction_band_bottom_percent": {"Ca 3d": 90, "Te 5p": 2, "the rest": 8}, "shares_of_the_highest_filled_state_percent": {"Te 5p": 90, "S 3p": 6, "Ca 3d": 3, "the rest": 1}, "shares_of_the_lowest_empty_state_percent": {"Ca 3d": 92, "the rest": 8}}, "ground_state": {"method": "r²SCAN+rVV10", "program": "our DFT code", "energy_above_hull_meV_per_atom": 45, "magnetic_order": "none"}, "run_times": {"this_property": ["Our DFT code, r²SCAN+rVV10 single point with density of states, 2 runs (16 atoms, 48 k-points, 448-point k-mesh for the density of states): 42 to 50 s each on 16 vCPUs (AMD EPYC).", "Of these, the runs added for the analysis of the shells (methods run: r²SCAN+rVV10) used 13 vCPU-minutes.", "Of these, the runs added for the analysis of the band edges (methods run: r²SCAN+rVV10) used 11 vCPU-minutes.", "A calculation may also rest on runs that weren't added for it."]}}